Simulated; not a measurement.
{"formula": "BiAl2SbO8", "space_group": "Cmmm", "property": "refractive index and optical absorption", "method": {"name": "r²SCAN by independent particles, moved to HSE06's gap, without excitons, local fields, phonons or spin–orbit coupling", "program": "dft", "known_error": "In our tests on 54 crystals with direct gaps over 1.2 eV, it missed the refractive index measured below the gap by 3% on average, while Abbe numbers were about a quarter too high, and absorption near the edge was often only half the measured."}, "notes": ["If p, d or f levels of Bi and Sb form a band edge, spin–orbit coupling mixes them, which can brighten a weak or forbidden transition, though not one that parity forbids, and can shrink the spread between polarisations.", "The onsets share the error of HSE06's gap. In our tests on 31 oxides and halides of Zn, Cd, Ga, In, Ge, Sn or Sb, HSE06's gap was nearly always narrower than the measured one, by 0.55 eV on average.", "The remaining notes are on the crystal's structure and ground state.", "The gap in r²SCAN is typically 20 to 30% too narrow, by our tests."], "structure": {"cell": {"a": 6.374, "b": 6.487, "c": 6.188}, "sites": [["Bi", "2a", 0, 0, 0], ["Al", "4l", 0, 0.5, 0.2579], ["Sb", "2d", 0, 0, 0.5], ["O", "4g", 0.321, 0, 0], ["O", "4h", 0.309, 0, 0.5], ["O", "8n", 0, 0.2065, 0.2625]], "relaxed_in": "r²SCAN", "starting_structure": "a calculated one from the Alexandria database"}, "values": {"refractive_index_at_long_wavelengths": 2.04, "electronic_permittivity": 4.16, "refractive_index_at_589_nm": 2.12, "refractive_index_at_589_nm_by_polarisation": {"along a": 2.26, "along b": 2.02, "along c": 2.08}, "birefringence_at_long_wavelengths": 0.202, "birefringence_at_589_nm": 0.242, "abbe_number": null, "onset_of_direct_absorption_at_1_per_μm_eV": 2.87, "onset_above_band_gap_eV": 0.69, "onset_of_direct_absorption_at_10_per_μm_eV": 3.74, "direct_absorption_at_589_nm_per_μm": 0, "efficiency_of_an_ideal_solar_cell_0.5_μm_thick_by_direct_absorption_percent": 5.1}, "ground_state": {"method": "r²SCAN", "program": "dft", "energy_above_hull_meV_per_atom": 69, "magnetic_order": "none"}, "notes_on_the_results": {"notes": ["Every transition is moved up by 1.07 eV, which makes the least direct gap 2.18 eV, as in HSE06. That is also its band gap.", "The transition across r²SCAN's least direct gap, at Γ, is forbidden or nearly so: its Kane energy 2|p|²/m is under 0.01 eV. The first transition at that point whose mean Kane energy is 1 eV or more lies 0.65 eV higher.", "Direct absorption that is under 1 per μm, but can still matter in a thick piece, begins at the least direct gap of 2.18 eV.", "Some polarisation reaches 1 per μm at 2.84 eV, and at 3.55 eV all of them do, a spread of 0.71 eV. By axis, it is first reached at 3.03 eV along a, 2.84 eV along b and 3.55 eV along c.", "Up to 9 eV, the mean ε₂, smoothed by 0.1 eV, has peaks of 2.9 at 4.5 eV, 2.1 at 5.8 eV, 2.9 at 7.4 eV and 2.2 at 8.2 eV.", "The mean index rises by 0.0801 from 656 to 486 nm, for an Abbe number of 14.0, which doesn't count, since the crystal absorbs at or near those wavelengths.", "Sunlight (AM1.5G) offers 11.0 mA/cm² above the band gap of 2.18 eV, of which a film 500 nm thick on a mirror, with no reflection at its front, absorbs 3.0. With only the radiative loss of a perfect absorber with that gap, a film's efficiency would be 5.1%."]}, "run_times": {"this_property": ["HSE06 single point with band energies (12 atoms, 108 k-points, bands at 2 k-points): 20 s on 16 vCPUs (AMD EPYC).", "r²SCAN single point with independent-particle optics (12 atoms, 144 k-points, 36-point k-mesh for the optics, 73 bands, k·p interpolation between the k-points): 31 s on 4 vCPUs (AMD EPYC).", "r²SCAN single point with independent-particle optics (12 atoms, 144 k-points, 1 k-point for the optics, 16 empty bands): 11 s on 4 vCPUs (AMD EPYC).", "Together these used 8.1 vCPU-minutes."]}}